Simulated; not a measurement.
{"material": "amorphous Al₀.₆Dy₀.₄O₁.₅ on 4H-SiC", "family": "amorphous insulators on GaN and silicon carbide", "design": {"channel": "4H-SiC", "host": "Al", "guest": "Dy", "share": 0.4, "nitrogen": 0}, "what": "one periodic stack of amorphous Al₀.₆Dy₀.₄O₁.₅ and 4H-SiC(0001), with two interfaces", "formula": "Al24Dy16C120H24O72Si120", "method": "Quenched from the melt with the learned potential PET-MAD, and partly relaxed in r²SCAN (our DFT code) with the channel's inner planes held. The barriers use this stack's line-up, HSE06 edges for the channel, and dielectric-dependent PBE0 edges for the vibrating glass. The channel is two mirrored halves, whose backs are capped with hydrogen and face each other across a gap.", "check_against_measurements": {"summary": "Barriers for holes were compared with 18 photoemission values from three groups, mostly of simple oxides on GaN. A change of insulator within one group's values was 0.63 eV off, against 1.03 eV for predicting no change, but among the metal oxides alone it was hardly better than predicting no change. Barriers for electrons failed the same check (1.6 eV off, no better than no change), and oxynitrides, the interface's own dipole and the other properties are unchecked.", "properties": {"barrier for holes": {"bar": "missed, with an error in a change of 0.63 eV, where 0.5 was allowed and predicting no change gives 1.03", "least_change_taken_as_resolved": "0.65 eV"}}, "failed": {"barrier for electrons": "an error in a change of 1.63 eV, against a bar of 0.50 and 1.60 for predicting no change"}}, "known_limit": "Against 12 measured cases on GaN and SiC, ten of this method's conduction edges were within about 0.8 eV, as often high as low. MgO's was about 3 eV too low, and that of an oxide of Al and Ti 1.5 eV too high. So a change in the barrier for electrons between insulators was no better than predicting none. Where our DFT code holds a lanthanide's 4f shell in the core, it uses pslibrary's PAW files with an added f projector. That projector was set by agreement with VASP, so a repeat in VASP isn't wholly independent.", "caveats": ["The learned potential treated Dy as Y. DFT has Dy with its 4f shell in the core, so the edges leave out any 4f levels.", "By our own rule, a cell is partly crystallised if its cations' strongest Bragg peak is over half a perfect crystal's. Glassy ones have 0.15 to 0.4 of it, and some lie between.", "The hybrid's gaps of these glasses can miss those of real films by about 2 eV either way. Silica's is 9.9 eV against a measured 8.9 (Afanas'ev and Stesmans, 2000), and MgO's barriers on GaN are 2.3 eV for holes and 0.1 for electrons, against a measured 1.2 and 2.8 (Supardan and colleagues, 2019)."], "against_photoemission": "This very pair wasn't compared. In the check's Al₂O₃ on 4H-SiC, the insulator's conduction edge over the channel's valence edge is 0.82 eV below one group's measured value, and the barrier for holes is 0.71 eV above one group's measured value. This design may miss by another amount.", "quench_ps": 13.8, "partly_crystallised": false, "strongest_bragg_peak_of_the_cations": 0.198, "barriers_ev": {"electrons": 0.079, "holes": 3.31}, "r2scan_gap_at_one_k_point_ev": 2.308, "largest_force_left_ev_angstrom": 0.047, "structure_from_learned_potential": {"lattice_angstrom": [[9.228, 5.328, 0.0], [-9.228, 5.328, 0.0], [0.0, 0.0, 44.881]], "sites_fractional": [["Si", 0.0011, 0.4967, 0.6115], ["Si", 0.1615, 0.8332, 0.613], ["Si", 0.002, 0.0031, 0.6089], ["Si", 0.1657, 0.3304, 0.6071], ["Si", 0.3365, 0.6757, 0.6107], ["Si", 0.3321, 0.1658, 0.6127], ["Si", 0.5001, 0.5021, 0.6126], ["Si", 0.6705, 0.8343, 0.6107], ["Si", 0.4987, 0.9998, 0.6122], ["Si", 0.6688, 0.3371, 0.6117], ["Si", 0.8281, 0.6626, 0.6106], ["Si", 0.8366, 0.1675, 0.6089], ["C", 0.1647, 0.6676, 0.5978], ["C", 0.3313, 0.9984, 0.5981], ["C", 0.1693, 0.1658, 0.5952], ["C", 0.3341, 0.5035, 0.5978], ["C", 0.5036, 0.8371, 0.5967], ["C", 0.5, 0.3341, 0.5983], ["C", 0.6646, 0.6651, 0.5965], ["C", 0.835, 0.0013, 0.5955], ["C", 0.6669, 0.1678, 0.5981], ["C", 0.8359, 0.5001, 0.5969], ["C", 0.9965, 0.832, 0.5975], ["C", 0.0003, 0.334, 0.5951], ["Si", 0.166, 0.667, 0.5551], ["Si", 0.3328, 0.9995, 0.5555], ["Si", 0.1675, 0.1661, 0.5539], ["Si", 0.3343, 0.5013, 0.5549], ["Si", 0.5005, 0.8342, 0.5548], ["Si", 0.5, 0.3334, 0.5555], ["Si", 0.6659, 0.666, 0.5547], ["Si", 0.8335, 0.0, 0.554], ["Si", 0.6661, 0.1667, 0.5551], ["Si", 0.8339, 0.5, 0.5547], ["Si", 0.9995, 0.8329, 0.5549], ["Si", 0.9997, 0.3337, 0.5537], ["C", 0.1667, 0.5, 0.5406], ["C", 0.3333, 0.8333, 0.5406], ["C", 0.1667, 1.0, 0.5406], ["C", 0.3333, 0.3333, 0.5406], ["C", 0.5, 0.6667, 0.5406], ["C", 0.5, 0.1667, 0.5406], ["C", 0.6667, 0.5, 0.5406], ["C", 0.8333, 0.8333, 0.5406], ["C", 0.6667, 1.0, 0.5406], ["C", 0.8333, 0.3333, 0.5406], ["C", 0.0, 0.6667, 0.5406], ["C", 0.0, 0.1667, 0.5406], ["Si", 0.1667, 0.5, 0.4984], ["Si", 0.3333, 0.8333, 0.4984], ["Si", 0.1667, 1.0, 0.4984], ["Si", 0.3333, 0.3333, 0.4984], ["Si", 0.5, 0.6667, 0.4984], ["Si", 0.5, 0.1667, 0.4984], ["Si", 0.6667, 0.5, 0.4984], ["Si", 0.8333, 0.8333, 0.4984], ["Si", 0.6667, 1.0, 0.4984], ["Si", 0.8333, 0.3333, 0.4984], ["Si", 0.0, 0.6667, 0.4984], ["Si", 0.0, 0.1667, 0.4984], ["C", 0.1667, 0.6667, 0.4843], ["C", 0.3333, 0.0, 0.4843], ["C", 0.1667, 0.1667, 0.4843], ["C", 0.3333, 0.5, 0.4843], ["C", 0.5, 0.8333, 0.4843], ["C", 0.5, 0.3333, 0.4843], ["C", 0.6667, 0.6667, 0.4843], ["C", 0.8333, 0.0, 0.4843], ["C", 0.6667, 0.1667, 0.4843], ["C", 0.8333, 0.5, 0.4843], ["C", 0.0, 0.8333, 0.4843], ["C", 0.0, 0.3333, 0.4843], ["Si", 0.1667, 0.6667, 0.4423], ["Si", 0.3333, 0.0, 0.4423], ["Si", 0.1667, 0.1667, 0.4423], ["Si", 0.3333, 0.5, 0.4423], ["Si", 0.5, 0.8333, 0.4423], ["Si", 0.5, 0.3333, 0.4423], ["Si", 0.6667, 0.6667, 0.4423], ["Si", 0.8333, 0.0, 0.4423], ["Si", 0.6667, 0.1667, 0.4423], ["Si", 0.8333, 0.5, 0.4423], ["Si", 0.0, 0.8333, 0.4423], ["Si", 0.0, 0.3333, 0.4423], ["C", 1.0, 0.5, 0.4284], ["C", 0.1667, 0.8333, 0.4284], ["C", 0.0, 0.0, 0.4284], ["C", 0.1667, 0.3333, 0.4284], ["C", 0.3333, 0.6667, 0.4284], ["C", 0.3333, 0.1667, 0.4284], ["C", 0.5, 0.5, 0.4284], ["C", 0.6667, 0.8333, 0.4284], ["C", 0.5, 1.0, 0.4284], ["C", 0.6667, 0.3333, 0.4284], ["C", 0.8333, 0.6667, 0.4284], ["C", 0.8333, 0.1667, 0.4284], ["Si", 1.0, 0.5, 0.3862], ["Si", 0.1667, 0.8333, 0.3862], ["Si", 0.0, 0.0, 0.3862], ["Si", 0.1667, 0.3333, 0.3862], ["Si", 0.3333, 0.6667, 0.3862], ["Si", 0.3333, 0.1667, 0.3862], ["Si", 0.5, 0.5, 0.3862], ["Si", 0.6667, 0.8333, 0.3862], ["Si", 0.5, 1.0, 0.3862], ["Si", 0.6667, 0.3333, 0.3862], ["Si", 0.8333, 0.6667, 0.3862], ["Si", 0.8333, 0.1667, 0.3862], ["C", 0.1667, 0.6667, 0.3721], ["C", 0.3333, 0.0, 0.3721], ["C", 0.1667, 0.1667, 0.3721], ["C", 0.3333, 0.5, 0.3721], ["C", 0.5, 0.8333, 0.3721], ["C", 0.5, 0.3333, 0.3721], ["C", 0.6667, 0.6667, 0.3721], ["C", 0.8333, 0.0, 0.3721], ["C", 0.6667, 0.1667, 0.3721], ["C", 0.8333, 0.5, 0.3721], ["C", 0.0, 0.8333, 0.3721], ["C", 0.0, 0.3333, 0.3721], ["H", 0.1667, 0.6667, 0.3483], ["H", 0.3333, 0.0, 0.3483], ["H", 0.1667, 0.1667, 0.3483], ["H", 0.3333, 0.5, 0.3483], ["H", 0.5, 0.8333, 0.3483], ["H", 0.5, 0.3333, 0.3483], ["H", 0.6667, 0.6667, 0.3483], ["H", 0.8333, 0.0, 0.3483], ["H", 0.6667, 0.1667, 0.3483], ["H", 0.8333, 0.5, 0.3483], ["H", 0.0, 0.8333, 0.3483], ["H", 0.0, 0.3333, 0.3483], ["Si", 0.001, 0.5086, 0.9971], ["Si", 0.1666, 0.8413, 0.0001], ["Si", 0.9999, 0.0036, 0.999], ["Si", 0.1631, 0.3326, 0.0001], ["Si", 0.3393, 0.6671, 0.9998], ["Si", 0.3332, 0.1674, 0.0006], ["Si", 0.4966, 0.4987, 0.0005], ["Si", 0.6703, 0.8389, 0.9999], ["Si", 0.4977, 0.998, 0.0003], ["Si", 0.6656, 0.3348, 0.9991], ["Si", 0.8321, 0.6677, 0.9977], ["Si", 0.8293, 0.1699, 0.0004], ["C", 0.1699, 0.6715, 0.0123], ["C", 0.3339, 0.0027, 0.0145], ["C", 0.1657, 0.1678, 0.0142], ["C", 0.3299, 0.4977, 0.0143], ["C", 0.5015, 0.8343, 0.0145], ["C", 0.4997, 0.3344, 0.0141], ["C", 0.6655, 0.6669, 0.0129], ["C", 0.836, 0.0056, 0.014], ["C", 0.6636, 0.1671, 0.014], ["C", 0.8336, 0.5023, 0.0129], ["C", 0.9969, 0.8355, 0.0131], ["C", 0.9993, 0.3387, 0.0125], ["Si", 0.1671, 0.6674, 0.0553], ["Si", 0.3335, 0.0004, 0.0563], ["Si", 0.1663, 0.1667, 0.0561], ["Si", 0.3325, 0.4994, 0.0563], ["Si", 0.5002, 0.8335, 0.0562], ["Si", 0.5002, 0.3336, 0.0561], ["Si", 0.6667, 0.6665, 0.0555], ["Si", 0.834, 0.001, 0.056], ["Si", 0.6661, 0.1666, 0.056], ["Si", 0.8336, 0.5006, 0.0553], ["Si", 0.999, 0.8337, 0.0556], ["Si", 0.0001, 0.3348, 0.0555], ["C", 0.1667, 0.5, 0.07], ["C", 0.3333, 0.8333, 0.07], ["C", 0.1667, 1.0, 0.07], ["C", 0.3333, 0.3333, 0.07], ["C", 0.5, 0.6667, 0.07], ["C", 0.5, 0.1667, 0.07], ["C", 0.6667, 0.5, 0.07], ["C", 0.8333, 0.8333, 0.07], ["C", 0.6667, 1.0, 0.07], ["C", 0.8333, 0.3333, 0.07], ["C", 0.0, 0.6667, 0.07], ["C", 0.0, 0.1667, 0.07], ["Si", 0.1667, 0.5, 0.1122], ["Si", 0.3333, 0.8333, 0.1122], ["Si", 0.1667, 1.0, 0.1122], ["Si", 0.3333, 0.3333, 0.1122], ["Si", 0.5, 0.6667, 0.1122], ["Si", 0.5, 0.1667, 0.1122], ["Si", 0.6667, 0.5, 0.1122], ["Si", 0.8333, 0.8333, 0.1122], ["Si", 0.6667, 1.0, 0.1122], ["Si", 0.8333, 0.3333, 0.1122], ["Si", 0.0, 0.6667, 0.1122], ["Si", 0.0, 0.1667, 0.1122], ["C", 0.1667, 0.6667, 0.1263], ["C", 0.3333, 0.0, 0.1263], ["C", 0.1667, 0.1667, 0.1263], ["C", 0.3333, 0.5, 0.1263], ["C", 0.5, 0.8333, 0.1263], ["C", 0.5, 0.3333, 0.1263], ["C", 0.6667, 0.6667, 0.1263], ["C", 0.8333, 0.0, 0.1263], ["C", 0.6667, 0.1667, 0.1263], ["C", 0.8333, 0.5, 0.1263], ["C", 0.0, 0.8333, 0.1263], ["C", 0.0, 0.3333, 0.1263], ["Si", 0.1667, 0.6667, 0.1683], ["Si", 0.3333, 0.0, 0.1683], ["Si", 0.1667, 0.1667, 0.1683], ["Si", 0.3333, 0.5, 0.1683], ["Si", 0.5, 0.8333, 0.1683], ["Si", 0.5, 0.3333, 0.1683], ["Si", 0.6667, 0.6667, 0.1683], ["Si", 0.8333, 0.0, 0.1683], ["Si", 0.6667, 0.1667, 0.1683], ["Si", 0.8333, 0.5, 0.1683], ["Si", 0.0, 0.8333, 0.1683], ["Si", 0.0, 0.3333, 0.1683], ["C", 1.0, 0.5, 0.1822], ["C", 0.1667, 0.8333, 0.1822], ["C", 0.0, 0.0, 0.1822], ["C", 0.1667, 0.3333, 0.1822], ["C", 0.3333, 0.6667, 0.1822], ["C", 0.3333, 0.1667, 0.1822], ["C", 0.5, 0.5, 0.1822], ["C", 0.6667, 0.8333, 0.1822], ["C", 0.5, 1.0, 0.1822], ["C", 0.6667, 0.3333, 0.1822], ["C", 0.8333, 0.6667, 0.1822], ["C", 0.8333, 0.1667, 0.1822], ["Si", 1.0, 0.5, 0.2244], ["Si", 0.1667, 0.8333, 0.2244], ["Si", 0.0, 0.0, 0.2244], ["Si", 0.1667, 0.3333, 0.2244], ["Si", 0.3333, 0.6667, 0.2244], ["Si", 0.3333, 0.1667, 0.2244], ["Si", 0.5, 0.5, 0.2244], ["Si", 0.6667, 0.8333, 0.2244], ["Si", 0.5, 1.0, 0.2244], ["Si", 0.6667, 0.3333, 0.2244], ["Si", 0.8333, 0.6667, 0.2244], ["Si", 0.8333, 0.1667, 0.2244], ["C", 0.1667, 0.6667, 0.2385], ["C", 0.3333, 0.0, 0.2385], ["C", 0.1667, 0.1667, 0.2385], ["C", 0.3333, 0.5, 0.2385], ["C", 0.5, 0.8333, 0.2385], ["C", 0.5, 0.3333, 0.2385], ["C", 0.6667, 0.6667, 0.2385], ["C", 0.8333, 0.0, 0.2385], ["C", 0.6667, 0.1667, 0.2385], ["C", 0.8333, 0.5, 0.2385], ["C", 0.0, 0.8333, 0.2385], ["C", 0.0, 0.3333, 0.2385], ["H", 0.1667, 0.6667, 0.2623], ["H", 0.3333, 0.0, 0.2623], ["H", 0.1667, 0.1667, 0.2623], ["H", 0.3333, 0.5, 0.2623], ["H", 0.5, 0.8333, 0.2623], ["H", 0.5, 0.3333, 0.2623], ["H", 0.6667, 0.6667, 0.2623], ["H", 0.8333, 0.0, 0.2623], ["H", 0.6667, 0.1667, 0.2623], ["H", 0.8333, 0.5, 0.2623], ["H", 0.0, 0.8333, 0.2623], ["H", 0.0, 0.3333, 0.2623], ["Al", 0.3793, 0.2277, 0.8154], ["O", 0.8113, 0.6498, 0.6472], ["O", 0.382, 0.8326, 0.7773], ["O", 0.3213, 0.1629, 0.6487], ["O", 0.2791, 0.2435, 0.9124], ["Al", 0.9437, 0.7116, 0.8079], ["Al", 0.4283, 0.3242, 0.8872], ["O", 0.1696, 0.8631, 0.9641], ["O", 0.5768, 0.2425, 0.8255], ["O", 0.3306, 0.242, 0.8536], ["O", 0.5172, 0.4928, 0.907], ["O", 0.754, 0.2195, 0.6955], ["Dy", 0.4512, 0.9315, 0.8743], ["O", 0.5615, 0.7041, 0.8207], ["O", 0.7925, 0.9535, 0.8534], ["Dy", 0.1664, 0.0025, 0.9242], ["Dy", 0.3159, 0.2195, 0.6936], ["O", 0.9835, 0.2064, 0.7589], ["O", 0.1701, 0.4656, 0.7906], ["O", 0.9308, 0.7572, 0.8449], ["O", 0.6824, 0.8483, 0.9644], ["O", 0.6168, 0.396, 0.7559], ["Dy", 0.0171, 0.6258, 0.868], ["Dy", 0.5582, 0.8265, 0.7519], ["O", 0.471, 0.8032, 0.9066], ["Al", 0.4804, 0.4429, 0.7624], ["O", 0.5787, 0.6326, 0.7568], ["O", 0.8902, 0.034, 0.6961], ["O", 0.9151, 0.1247, 0.9104], ["O", 0.3357, 0.6925, 0.6471], ["O", 0.0076, 0.0183, 0.6459], ["Al", 0.867, 0.1314, 0.8742], ["Dy", 0.3151, 0.6809, 0.8156], ["Al", 0.8317, 0.3724, 0.6712], ["O", 0.1239, 0.0711, 0.7269], ["Al", 0.8098, 0.153, 0.7772], ["O", 0.6887, 0.3591, 0.6483], ["Dy", 0.9387, 0.8315, 0.6782], ["O", 0.02, 0.2393, 0.8527], ["O", 0.3593, 0.664, 0.9637], ["Al", 0.9709, 0.1588, 0.9463], ["O", 0.556, 0.2652, 0.8921], ["Al", 0.0204, 0.491, 0.7843], ["O", 0.327, 0.1745, 0.9639], ["O", 0.6269, 0.0997, 0.7651], ["Al", 0.7455, 0.3886, 0.8121], ["O", 0.8374, 0.6668, 0.9612], ["O", 0.752, 0.9724, 0.7887], ["Al", 0.8889, 0.8679, 0.8689], ["Al", 0.0025, 0.1655, 0.6643], ["Al", 0.0324, 0.6111, 0.7159], ["O", 0.4887, 0.9893, 0.9638], ["Al", 0.1363, 0.1704, 0.8493], ["O", 0.9812, 0.5551, 0.7525], ["Al", 0.6709, 0.2808, 0.8633], ["O", 0.4603, 0.413, 0.8022], ["O", 0.1813, 0.1915, 0.8081], ["O", 0.0061, 0.5314, 0.9605], ["O", 0.1156, 0.2802, 0.6959], ["O", 0.831, 0.1751, 0.9635], ["Al", 0.6012, 0.56, 0.8219], ["O", 0.0662, 0.0132, 0.8739], ["Al", 0.0165, 0.1481, 0.7236], ["Dy", 0.2944, 0.7899, 0.9373], ["Al", 0.6931, 0.5631, 0.8913], ["O", 0.688, 0.8442, 0.6463], ["Dy", 0.1831, 0.9476, 0.7526], ["O", 0.1962, 0.6339, 0.7038], ["Dy", 0.223, 0.502, 0.6726], ["O", 0.7682, 0.7514, 0.896], ["O", 0.6179, 0.4955, 0.8559], ["O", 0.2997, 0.3428, 0.7516], ["Dy", 0.6004, 0.231, 0.7249], ["O", 0.3553, 0.0768, 0.7918], ["O", 0.4723, 0.4848, 0.9639], ["O", 0.5115, 0.8745, 0.7096], ["O", 0.1501, 0.3124, 0.6433], ["O", 0.7387, 0.6755, 0.7007], ["O", 0.7011, 0.1401, 0.8765], ["O", 0.7597, 0.5621, 0.8025], ["Dy", 0.6755, 0.9932, 0.6765], ["O", 0.8546, 0.1725, 0.6459], ["Dy", 0.7883, 0.6231, 0.7446], ["O", 0.1454, 0.8321, 0.6496], ["Al", 0.1666, 0.3009, 0.7795], ["O", 0.4978, 0.9948, 0.649], ["O", 0.9727, 0.8086, 0.7755], ["Al", 0.9319, 0.6135, 0.9369], ["O", 0.8647, 0.5064, 0.6984], ["O", 0.0686, 0.7929, 0.7138], ["O", 0.832, 0.4194, 0.8475], ["O", 0.5039, 0.5071, 0.6494], ["O", 0.529, 0.9425, 0.8256], ["Al", 0.3283, 0.3276, 0.9473], ["Al", 0.4835, 0.0172, 0.7933], ["O", 0.2565, 0.7328, 0.8568], ["Dy", 0.5651, 0.6972, 0.9317], ["O", 0.8515, 0.3274, 0.7918], ["Al", 0.6521, 0.5262, 0.6733], ["O", 0.8268, 0.5235, 0.9041], ["O", 0.0815, 0.7384, 0.9125], ["O", 0.6601, 0.3265, 0.963], ["O", 0.157, 0.3139, 0.9618], ["O", 0.3715, 0.061, 0.7146], ["O", 0.0547, 0.6287, 0.8113], ["Al", 0.671, 0.896, 0.8232], ["O", 0.0074, 0.0242, 0.9616], ["Dy", 0.6167, 0.1631, 0.9327], ["Dy", 0.3162, 0.8631, 0.6831], ["O", 0.5412, 0.3736, 0.6977], ["O", 0.9994, 0.4718, 0.6488], ["O", 0.3619, 0.9949, 0.9105]]}, "structure_after_r2scan": {"lattice_angstrom": [[9.228, 5.328, 0.0], [-9.228, 5.328, 0.0], [0.0, 0.0, 44.881]], "sites_fractional": [["Si", 0.9968, 0.495, 0.6114], ["Si", 0.163, 0.8323, 0.6129], ["Si", 0.0014, 0.0019, 0.61], ["Si", 0.1647, 0.3321, 0.6079], ["Si", 0.3334, 0.6699, 0.6108], ["Si", 0.3323, 0.1659, 0.6121], ["Si", 0.5014, 0.5019, 0.6118], ["Si", 0.6687, 0.8324, 0.6105], ["Si", 0.4975, 0.9968, 0.6128], ["Si", 0.6681, 0.3384, 0.6119], ["Si", 0.8296, 0.6632, 0.6104], ["Si", 0.838, 0.167, 0.6094], ["C", 0.164, 0.6659, 0.598], ["C", 0.3319, 0.9983, 0.5982], ["C", 0.1679, 0.1664, 0.596], ["C", 0.3344, 0.5015, 0.5976], ["C", 0.5009, 0.8341, 0.597], ["C", 0.4999, 0.334, 0.5981], ["C", 0.6653, 0.6648, 0.5964], ["C", 0.8345, 0.9999, 0.5959], ["C", 0.6667, 0.1676, 0.5992], ["C", 0.8336, 0.4997, 0.5965], ["C", 0.9981, 0.8325, 0.5978], ["C", 0.9998, 0.3335, 0.5952], ["Si", 0.1659, 0.6667, 0.5552], ["Si", 0.3329, 0.9993, 0.5555], ["Si", 0.1669, 0.1662, 0.5543], ["Si", 0.3342, 0.5007, 0.5547], ["Si", 0.5, 0.8336, 0.5549], ["Si", 0.5002, 0.3336, 0.5552], ["Si", 0.6661, 0.6659, 0.5546], ["Si", 0.8336, 0.9999, 0.5543], ["Si", 0.6663, 0.1668, 0.5554], ["Si", 0.8334, 0.4998, 0.5546], ["Si", 0.9997, 0.8331, 0.555], ["Si", 0.9997, 0.3334, 0.5539], ["C", 0.1667, 0.5, 0.5406], ["C", 0.3333, 0.8333, 0.5406], ["C", 0.1667, 1.0, 0.5406], ["C", 0.3333, 0.3333, 0.5406], ["C", 0.5, 0.6667, 0.5406], ["C", 0.5, 0.1667, 0.5406], ["C", 0.6667, 0.5, 0.5406], ["C", 0.8333, 0.8333, 0.5406], ["C", 0.6667, 1.0, 0.5406], ["C", 0.8333, 0.3333, 0.5406], ["C", 0.0, 0.6667, 0.5406], ["C", 0.0, 0.1667, 0.5406], ["Si", 0.1667, 0.5, 0.4984], ["Si", 0.3333, 0.8333, 0.4984], ["Si", 0.1667, 1.0, 0.4984], ["Si", 0.3333, 0.3333, 0.4984], ["Si", 0.5, 0.6667, 0.4984], ["Si", 0.5, 0.1667, 0.4984], ["Si", 0.6667, 0.5, 0.4984], ["Si", 0.8333, 0.8333, 0.4984], ["Si", 0.6667, 1.0, 0.4984], ["Si", 0.8333, 0.3333, 0.4984], ["Si", 0.0, 0.6667, 0.4984], ["Si", 0.0, 0.1667, 0.4984], ["C", 0.1667, 0.6667, 0.4843], ["C", 0.3333, 0.0, 0.4843], ["C", 0.1667, 0.1667, 0.4843], ["C", 0.3333, 0.5, 0.4843], ["C", 0.5, 0.8333, 0.4843], ["C", 0.5, 0.3333, 0.4843], ["C", 0.6667, 0.6667, 0.4843], ["C", 0.8333, 0.0, 0.4843], ["C", 0.6667, 0.1667, 0.4843], ["C", 0.8333, 0.5, 0.4843], ["C", 0.0, 0.8333, 0.4843], ["C", 0.0, 0.3333, 0.4843], ["Si", 0.1667, 0.6667, 0.4423], ["Si", 0.3333, 0.0, 0.4423], ["Si", 0.1667, 0.1667, 0.4423], ["Si", 0.3333, 0.5, 0.4423], ["Si", 0.5, 0.8333, 0.4423], ["Si", 0.5, 0.3333, 0.4423], ["Si", 0.6667, 0.6667, 0.4423], ["Si", 0.8333, 0.0, 0.4423], ["Si", 0.6667, 0.1667, 0.4423], ["Si", 0.8333, 0.5, 0.4423], ["Si", 0.0, 0.8333, 0.4423], ["Si", 0.0, 0.3333, 0.4423], ["C", 1.0, 0.5, 0.4284], ["C", 0.1667, 0.8333, 0.4284], ["C", 0.0, 0.0, 0.4284], ["C", 0.1667, 0.3333, 0.4284], ["C", 0.3333, 0.6667, 0.4284], ["C", 0.3333, 0.1667, 0.4284], ["C", 0.5, 0.5, 0.4284], ["C", 0.6667, 0.8333, 0.4284], ["C", 0.5, 1.0, 0.4284], ["C", 0.6667, 0.3333, 0.4284], ["C", 0.8333, 0.6667, 0.4284], ["C", 0.8333, 0.1667, 0.4284], ["Si", 1.0, 0.5, 0.3862], ["Si", 0.1667, 0.8333, 0.3862], ["Si", 0.0, 0.0, 0.3862], ["Si", 0.1667, 0.3333, 0.3862], ["Si", 0.3333, 0.6667, 0.3862], ["Si", 0.3333, 0.1667, 0.3862], ["Si", 0.5, 0.5, 0.3862], ["Si", 0.6667, 0.8333, 0.3862], ["Si", 0.5, 1.0, 0.3862], ["Si", 0.6667, 0.3333, 0.3862], ["Si", 0.8333, 0.6667, 0.3862], ["Si", 0.8333, 0.1667, 0.3862], ["C", 0.1667, 0.6667, 0.3721], ["C", 0.3333, 0.0, 0.3721], ["C", 0.1667, 0.1667, 0.3721], ["C", 0.3333, 0.5, 0.3721], ["C", 0.5, 0.8333, 0.3721], ["C", 0.5, 0.3333, 0.3721], ["C", 0.6667, 0.6667, 0.3721], ["C", 0.8333, 0.0, 0.3721], ["C", 0.6667, 0.1667, 0.3721], ["C", 0.8333, 0.5, 0.3721], ["C", 0.0, 0.8333, 0.3721], ["C", 0.0, 0.3333, 0.3721], ["H", 0.1667, 0.6667, 0.3483], ["H", 0.3333, 0.0, 0.3483], ["H", 0.1667, 0.1667, 0.3483], ["H", 0.3333, 0.5, 0.3483], ["H", 0.5, 0.8333, 0.3483], ["H", 0.5, 0.3333, 0.3483], ["H", 0.6667, 0.6667, 0.3483], ["H", 0.8333, 0.0, 0.3483], ["H", 0.6667, 0.1667, 0.3483], ["H", 0.8333, 0.5, 0.3483], ["H", 0.0, 0.8333, 0.3483], ["H", 0.0, 0.3333, 0.3483], ["Si", 0.0014, 0.5051, 0.9974], ["Si", 0.1666, 0.8383, 0.0], ["Si", 0.0002, 0.0007, 0.9992], ["Si", 0.1642, 0.3302, 0.0], ["Si", 0.3396, 0.6643, 0.9999], ["Si", 0.3332, 0.1647, 0.0007], ["Si", 0.4962, 0.4957, 0.0006], ["Si", 0.67, 0.836, 0.9996], ["Si", 0.4973, 0.9952, 0.0003], ["Si", 0.6658, 0.3319, 0.9991], ["Si", 0.8324, 0.6643, 0.9976], ["Si", 0.8302, 0.167, 0.0003], ["C", 0.1702, 0.6691, 0.0122], ["C", 0.3337, 0.0002, 0.0145], ["C", 0.1661, 0.1656, 0.0141], ["C", 0.3301, 0.4954, 0.0143], ["C", 0.5018, 0.8323, 0.0144], ["C", 0.5002, 0.3321, 0.014], ["C", 0.6658, 0.6646, 0.0126], ["C", 0.8356, 0.0026, 0.0139], ["C", 0.6643, 0.1646, 0.0137], ["C", 0.8336, 0.4996, 0.0128], ["C", 0.997, 0.8327, 0.0129], ["C", 0.9999, 0.3359, 0.0123], ["Si", 0.1673, 0.6671, 0.0553], ["Si", 0.3335, 0.0001, 0.0562], ["Si", 0.1663, 0.1663, 0.0561], ["Si", 0.3323, 0.4988, 0.0563], ["Si", 0.5003, 0.8332, 0.0561], ["Si", 0.5003, 0.3331, 0.056], ["Si", 0.6667, 0.6659, 0.0554], ["Si", 0.8338, 0.0004, 0.0559], ["Si", 0.6661, 0.1661, 0.0559], ["Si", 0.8334, 0.5, 0.0553], ["Si", 0.999, 0.8331, 0.0555], ["Si", 0.0002, 0.3343, 0.0555], ["C", 0.1667, 0.5, 0.07], ["C", 0.3333, 0.8333, 0.07], ["C", 0.1667, 1.0, 0.07], ["C", 0.3333, 0.3333, 0.07], ["C", 0.5, 0.6667, 0.07], ["C", 0.5, 0.1667, 0.07], ["C", 0.6667, 0.5, 0.07], ["C", 0.8333, 0.8333, 0.07], ["C", 0.6667, 1.0, 0.07], ["C", 0.8333, 0.3333, 0.07], ["C", 0.0, 0.6667, 0.07], ["C", 0.0, 0.1667, 0.07], ["Si", 0.1667, 0.5, 0.1122], ["Si", 0.3333, 0.8333, 0.1122], ["Si", 0.1667, 1.0, 0.1122], ["Si", 0.3333, 0.3333, 0.1122], ["Si", 0.5, 0.6667, 0.1122], ["Si", 0.5, 0.1667, 0.1122], ["Si", 0.6667, 0.5, 0.1122], ["Si", 0.8333, 0.8333, 0.1122], ["Si", 0.6667, 1.0, 0.1122], ["Si", 0.8333, 0.3333, 0.1122], ["Si", 0.0, 0.6667, 0.1122], ["Si", 0.0, 0.1667, 0.1122], ["C", 0.1667, 0.6667, 0.1263], ["C", 0.3333, 0.0, 0.1263], ["C", 0.1667, 0.1667, 0.1263], ["C", 0.3333, 0.5, 0.1263], ["C", 0.5, 0.8333, 0.1263], ["C", 0.5, 0.3333, 0.1263], ["C", 0.6667, 0.6667, 0.1263], ["C", 0.8333, 0.0, 0.1263], ["C", 0.6667, 0.1667, 0.1263], ["C", 0.8333, 0.5, 0.1263], ["C", 0.0, 0.8333, 0.1263], ["C", 0.0, 0.3333, 0.1263], ["Si", 0.1667, 0.6667, 0.1683], ["Si", 0.3333, 0.0, 0.1683], ["Si", 0.1667, 0.1667, 0.1683], ["Si", 0.3333, 0.5, 0.1683], ["Si", 0.5, 0.8333, 0.1683], ["Si", 0.5, 0.3333, 0.1683], ["Si", 0.6667, 0.6667, 0.1683], ["Si", 0.8333, 0.0, 0.1683], ["Si", 0.6667, 0.1667, 0.1683], ["Si", 0.8333, 0.5, 0.1683], ["Si", 0.0, 0.8333, 0.1683], ["Si", 0.0, 0.3333, 0.1683], ["C", 1.0, 0.5, 0.1822], ["C", 0.1667, 0.8333, 0.1822], ["C", 0.0, 0.0, 0.1822], ["C", 0.1667, 0.3333, 0.1822], ["C", 0.3333, 0.6667, 0.1822], ["C", 0.3333, 0.1667, 0.1822], ["C", 0.5, 0.5, 0.1822], ["C", 0.6667, 0.8333, 0.1822], ["C", 0.5, 1.0, 0.1822], ["C", 0.6667, 0.3333, 0.1822], ["C", 0.8333, 0.6667, 0.1822], ["C", 0.8333, 0.1667, 0.1822], ["Si", 1.0, 0.5, 0.2244], ["Si", 0.1667, 0.8333, 0.2244], ["Si", 0.0, 0.0, 0.2244], ["Si", 0.1667, 0.3333, 0.2244], ["Si", 0.3333, 0.6667, 0.2244], ["Si", 0.3333, 0.1667, 0.2244], ["Si", 0.5, 0.5, 0.2244], ["Si", 0.6667, 0.8333, 0.2244], ["Si", 0.5, 1.0, 0.2244], ["Si", 0.6667, 0.3333, 0.2244], ["Si", 0.8333, 0.6667, 0.2244], ["Si", 0.8333, 0.1667, 0.2244], ["C", 0.1667, 0.6667, 0.2385], ["C", 0.3333, 0.0, 0.2385], ["C", 0.1667, 0.1667, 0.2385], ["C", 0.3333, 0.5, 0.2385], ["C", 0.5, 0.8333, 0.2385], ["C", 0.5, 0.3333, 0.2385], ["C", 0.6667, 0.6667, 0.2385], ["C", 0.8333, 0.0, 0.2385], ["C", 0.6667, 0.1667, 0.2385], ["C", 0.8333, 0.5, 0.2385], ["C", 0.0, 0.8333, 0.2385], ["C", 0.0, 0.3333, 0.2385], ["H", 0.1667, 0.6667, 0.2623], ["H", 0.3333, 0.0, 0.2623], ["H", 0.1667, 0.1667, 0.2623], ["H", 0.3333, 0.5, 0.2623], ["H", 0.5, 0.8333, 0.2623], ["H", 0.5, 0.3333, 0.2623], ["H", 0.6667, 0.6667, 0.2623], ["H", 0.8333, 0.0, 0.2623], ["H", 0.6667, 0.1667, 0.2623], ["H", 0.8333, 0.5, 0.2623], ["H", 0.0, 0.8333, 0.2623], ["H", 0.0, 0.3333, 0.2623], ["Al", 0.386, 0.2006, 0.8157], ["O", 0.8164, 0.6517, 0.6471], ["O", 0.3894, 0.8021, 0.7763], ["O", 0.3264, 0.1658, 0.6481], ["O", 0.2783, 0.2317, 0.9119], ["Al", 0.9465, 0.685, 0.8064], ["Al", 0.4309, 0.3052, 0.8874], ["O", 0.1697, 0.8569, 0.9638], ["O", 0.5805, 0.2232, 0.8265], ["O", 0.3346, 0.2172, 0.8539], ["O", 0.5168, 0.4746, 0.9076], ["O", 0.7423, 0.2115, 0.6933], ["Dy", 0.4513, 0.9179, 0.8741], ["O", 0.5649, 0.6788, 0.8202], ["O", 0.795, 0.9329, 0.8531], ["Dy", 0.164, 0.992, 0.9244], ["Dy", 0.318, 0.1892, 0.6937], ["O", 0.9918, 0.1792, 0.7596], ["O", 0.1784, 0.4373, 0.7914], ["O", 0.9364, 0.7391, 0.8433], ["O", 0.6814, 0.8432, 0.964], ["O", 0.6216, 0.366, 0.7571], ["Dy", 0.0194, 0.6089, 0.8679], ["Dy", 0.5648, 0.7961, 0.7508], ["O", 0.4716, 0.7919, 0.9068], ["Al", 0.4814, 0.4095, 0.762], ["O", 0.5745, 0.597, 0.7547], ["O", 0.8914, 0.0459, 0.697], ["O", 0.9253, 0.1233, 0.91], ["O", 0.3306, 0.6718, 0.6475], ["O", 0.0098, 0.0153, 0.6473], ["Al", 0.871, 0.1134, 0.8736], ["Dy", 0.3201, 0.657, 0.816], ["Al", 0.8276, 0.3681, 0.6706], ["O", 0.1036, 0.018, 0.7217], ["Al", 0.8152, 0.1266, 0.7769], ["O", 0.6821, 0.3655, 0.6492], ["Dy", 0.9613, 0.8236, 0.679], ["O", 0.0247, 0.2155, 0.8517], ["O", 0.3613, 0.6596, 0.9638], ["Al", 0.9756, 0.1557, 0.9462], ["O", 0.56, 0.2478, 0.8928], ["Al", 0.0284, 0.4622, 0.7845], ["O", 0.3271, 0.1692, 0.9639], ["O", 0.6327, 0.0741, 0.7643], ["Al", 0.7503, 0.3635, 0.812], ["O", 0.8376, 0.66, 0.9609], ["O", 0.753, 0.9455, 0.7883], ["Al", 0.891, 0.8457, 0.8679], ["Al", 0.0102, 0.1681, 0.6652], ["Al", 0.049, 0.5783, 0.7153], ["O", 0.4874, 0.9849, 0.9637], ["Al", 0.1402, 0.1452, 0.8494], ["O", 0.9954, 0.5233, 0.7518], ["Al", 0.675, 0.2637, 0.8639], ["O", 0.462, 0.3855, 0.802], ["O", 0.1849, 0.1593, 0.8088], ["O", 0.007, 0.5243, 0.9608], ["O", 0.144, 0.2637, 0.6966], ["O", 0.8332, 0.1705, 0.9631], ["Al", 0.6035, 0.5334, 0.8216], ["O", 0.0665, 0.9909, 0.8744], ["Al", 0.0299, 0.1314, 0.7234], ["Dy", 0.2945, 0.7833, 0.9372], ["Al", 0.6924, 0.5444, 0.8918], ["O", 0.6813, 0.8363, 0.6461], ["Dy", 0.186, 0.9196, 0.7508], ["O", 0.2081, 0.5905, 0.7024], ["Dy", 0.3016, 0.4948, 0.6748], ["O", 0.7714, 0.7332, 0.8954], ["O", 0.6174, 0.4746, 0.8565], ["O", 0.2983, 0.2944, 0.7524], ["Dy", 0.5966, 0.2023, 0.726], ["O", 0.3616, 0.0486, 0.7917], ["O", 0.4711, 0.4787, 0.9639], ["O", 0.5148, 0.8465, 0.7087], ["O", 0.1532, 0.3244, 0.6446], ["O", 0.7527, 0.6664, 0.7004], ["O", 0.7048, 0.1213, 0.8761], ["O", 0.7619, 0.5355, 0.8027], ["Dy", 0.6771, 0.9865, 0.6761], ["O", 0.8595, 0.1693, 0.6463], ["Dy", 0.7916, 0.5862, 0.7419], ["O", 0.1508, 0.8295, 0.6498], ["Al", 0.1719, 0.271, 0.7808], ["O", 0.493, 0.9827, 0.6496], ["O", 0.9732, 0.7733, 0.7726], ["Al", 0.9302, 0.6016, 0.937], ["O", 0.8706, 0.4937, 0.7005], ["O", 0.0998, 0.7657, 0.7122], ["O", 0.8367, 0.3994, 0.8478], ["O", 0.5057, 0.5075, 0.6496], ["O", 0.5307, 0.9171, 0.8251], ["Al", 0.3305, 0.3204, 0.9466], ["Al", 0.4864, 0.9851, 0.7918], ["O", 0.2593, 0.7153, 0.8564], ["Dy", 0.5646, 0.6855, 0.9324], ["O", 0.8564, 0.3001, 0.7922], ["Al", 0.6566, 0.5172, 0.6723], ["O", 0.8266, 0.5051, 0.9045], ["O", 0.0789, 0.7232, 0.9123], ["O", 0.6616, 0.3212, 0.9629], ["O", 0.1588, 0.3098, 0.9614], ["O", 0.3733, 0.0357, 0.7153], ["O", 0.0579, 0.6021, 0.8105], ["Al", 0.6725, 0.8709, 0.823], ["O", 0.0075, 0.0195, 0.9618], ["Dy", 0.6275, 0.1567, 0.9339], ["Dy", 0.3123, 0.8244, 0.6824], ["O", 0.5374, 0.3692, 0.6992], ["O", 0.9794, 0.4687, 0.6474], ["O", 0.3553, 0.9795, 0.9092]]}, "definitions": "The barrier for holes is the channel's valence edge less the insulator's, and that for electrons is the insulator's conduction edge less the channel's. By our own rule, the glass's valence edge passes over one filled level for every 20 anions, which in oxides usually puts it 0.2 to 0.7 eV under the highest, and with nitrogen can put it further. Its conduction edge passes over up to as many empty levels that are spread over fewer than ten atoms.", "run_times": ["r²SCAN and HSE06 on the channel's crystal in our DFT code (8 atoms): 8 s on 16 vCPUs (Intel Xeon).", "melt, quench and vibrations of the glass with PET-MAD, 6 runs (110 atoms): 1,160 to 1,350 s each on 4 vCPUs (Intel Xeon).", "r²SCAN relaxation of the glass in our DFT code, 6 runs (110 atoms): 170 to 516 s each on 16 vCPUs (Intel Xeon).", "levels of the glass in our DFT code, once with HSE06 and twice with dielectric-dependent PBE0, 6 runs (110 atoms): 285 to 752 s each on 16 vCPUs (Intel Xeon).", "melt and quench of the insulator on the channel with PET-MAD, 10 runs (280 atoms): 725 to 2,323 s each on 16 vCPUs (AMD EPYC, Intel Xeon).", "r²SCAN relaxation of the stack in our DFT code, 10 runs (376 atoms): 175 to 543 s each on 16 vCPUs (Intel Xeon)."]}